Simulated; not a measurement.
{"formula": "USn2S5", "space_group": "C2/c", "property": "Bader charges", "method": {"name": "r²SCAN+rVV10, with Bader's analysis of the density", "program": "our DFT code", "known_error": "In our tests on over 100 crystals, our DFT code's and VASP's mean charges of an element differed by 0.01 e in the median, and by about 0.3 e at most, in perchlorates, where our DFT code's match a calculation with all the electrons."}, "notes": ["A Bader charge is not an oxidation state: in a salt it's usually smaller, and in an alloy it also counts how the atoms share the space.", "Our own script averages the atoms' charges, and gives any maximum of the density on a bond between two like atoms of a non-metal or metalloid to those atoms.", "The values leave out spin–orbit coupling.", "The remaining notes are on the crystal's structure and ground state.", "The ground state's two gaps alone don't show whether spin–orbit coupling has inverted the bands.", "With spin–orbit coupling a gap in r²SCAN+rVV10 is usually too narrow, unless the bands are inverted, so it needn't be nearer the real one than the gap without."], "caution": "The crystal's structure or ground state is in some doubt; see the notes after the results.", "values": {"mean_charges_e": {"U": 2.16, "Sn": 1.19, "S": -0.91}, "mean_basin_volumes_Å3": {"U": 17.9, "Sn": 21.3, "S": 29.4}}, "structure": {"cell": {"a": 13.204, "b": 6.998, "c": 9.756, "beta": 112.79}, "sites": [["U", "4a", 0, 0, 0], ["Sn", "8f", 0.1213, 0.493, 0.2137], ["S", "4e", 0, 0.8535, 0.25], ["S", "8f", 0.0916, 0.3058, 0.4676], ["S", "8f", 0.1836, 0.1676, 0.1313]], "relaxed_in": "r²SCAN+rVV10", "starting_structure": "a calculated one from the Alexandria database"}, "ground_state": {"method": "r²SCAN+rVV10", "program": "our DFT code", "energy_above_hull_meV_per_atom": 183, "magnetic_order": "none"}, "notes_on_the_results": {"notes": ["The remaining notes are on the crystal's structure and ground state.", "In r²SCAN+rVV10, a gap as narrow as this crystal's is often half the real one, or less."]}, "run_times": {"this_property": ["Our DFT code, r²SCAN+rVV10 single point with Bader charges (16 atoms, 120 k-points): 45 s on 16 vCPUs (Intel Xeon)."]}}